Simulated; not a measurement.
{"formula": "Sr3Sn5", "space_group": "Cmcm", "property": "relaxed structure and formation energy", "method": {"name": "r²SCAN", "program": "dft", "known_error": "On alloys and other crystals with few anions or none in our tests, it missed measured formation enthalpies by 0.05 eV per atom and volumes by 1.5% on average. Its competing phases and elements may have used one too. Put on one zero, their energies agreed within 0.13 meV per atom in nine of ten, but about one magnetic run in fifty ended in another state."}, "notes": ["A learned potential took the relaxation's first steps, and DFT finished it. No distortion of lower symmetry was looked for, except any that an order of spins or orbitals brings, so the crystal may be unstable against one.", "The values with spin–orbit coupling rest on a further run, with no atom moved. All the others leave it out.", "The hull is built from a list of measured and predicted phases of these elements, in the same method. Most of those were relaxed by a learned potential and then loosely by DFT, which in a few left the potential's cell as it was.", "The states at the Fermi level are averaged over about 0.1 eV.", "A label such as Sr1 counts that element's sites, in the structure's order.", "Our list of phases has no other structure of this formula, so none was compared.", "r²SCAN puts grey tin, the reference for Sn, about 0.1 eV per atom too far below white tin, the metal (against the real difference in Mehl et al., arXiv:2010.07168). So a metal's formation energy can be about 0.1 eV too high for each Sn atom, as our fit to measured intermetallics also finds, with a wide scatter. That changes its energy above the hull only where elemental Sn is a competing phase."], "structure": {"cell": {"a": 10.739, "b": 8.663, "c": 10.928}, "sites": [["Sr", "4c", 0, 0.1513, 0.25], ["Sr", "8e", 0.2981, 0, 0], ["Sn", "4c", 0, 0.5479, 0.25], ["Sn", "8f", 0, 0.1863, 0.5541], ["Sn", "8g", 0.1976, 0.7924, 0.25]], "relaxed_in": "r²SCAN", "before_relaxation": {"source": "a measured one from the Crystallography Open Database", "space_group": "Cmcm", "cell": {"a": 10.61, "b": 8.557, "c": 10.892}, "sites": [["Sr", "4c", 0, 0.1479, 0.25], ["Sr", "8e", 0.2974, 0, 0], ["Sn", "4c", 0, 0.5429, 0.25], ["Sn", "8f", 0, 0.1864, 0.5536], ["Sn", "8g", 0.1987, 0.791, 0.25]]}}, "values": {"formation_energy_eV_per_atom": -0.629, "energy_above_hull_meV_per_atom": 22, "cohesive_energy_eV_per_atom": 3.34, "band_gap_eV": 0.0, "states_at_fermi_level_per_eV_per_atom": 0.4, "unenhanced_sommerfeld_coefficient_mJ_per_K2_per_mol_of_atoms": 0.95, "density_g_per_cm3": 5.6, "volume_Å3_per_atom": 31.77, "magnetic_order": "none", "formation_energy_with_spin_orbit_eV_per_atom": -0.631, "band_gap_with_spin_orbit_eV": 0.0, "states_at_fermi_level_with_spin_orbit_per_eV_per_atom": 0.41, "dimensions_of_bonding": 3, "is_polar": false, "nearest_neighbours_Å": {"Sn–Sn": 3.0, "Sr–Sn": 3.34}, "neighbours": {"Sr1": "9 Sn at 3.34 to 3.76 Å", "Sr2": "10 Sn at 3.44 to 3.73 Å", "Sn1": "4 Sn (2 at 3.00 and 2 at 3.14 Å) and 5 Sr (1 at 3.44 and 4 at 3.51 Å)", "Sn2": "4 Sn (2 at 3.02, 1 at 3.14 and 1 at 3.44 Å) and 6 Sr at 3.34 to 3.63 Å", "Sn3": "3 Sn (1 at 3.00 and 2 at 3.02 Å) and 6 Sr at 3.44 to 3.76 Å"}, "lowest_mixture_of_other_formulas": [{"formula": "SrSn2", "space_group": "P6_3mc", "share_of_atoms": 0.75, "formation_energy_eV_per_atom": -0.604, "structure_is_by_analogy": true}, {"formula": "SrSn", "space_group": "Cmcm", "share_of_atoms": 0.25, "formation_energy_eV_per_atom": -0.795, "structure_is_from": "the Materials Project"}], "energy_above_that_mixture_meV_per_atom": 22}, "measured": ["Measured at an unlisted temperature: a = 10.610 Å, b = 8.557 Å and c = 10.892 Å (Angewandte Chemie (Edition international) 34, 2703, 1995; COD 1537180). The relaxed volume is 2.8% larger. In the measured cell, the relaxed fractional coordinates put every atom within 0.05 Å of its measured place.", "Measured: volume 30.90 Å³/atom (diffraction)."], "notes_on_the_results": {"notes": ["The formation energy is relative to fcc Sr (ferromagnetic in r²SCAN, unlike the real metal; the moments lower it by about 8 meV per atom) and grey Sn.", "The relaxed crystal is itself among the listed phases, one from the Materials Project, and the Materials Project or the COD lists a sample in its space group.", "No moments survive from a start with parallel spins."]}, "run_times": {"relaxation_and_ground_state": ["r²SCAN single point, 2 runs (16 atoms): 18 s (72 k-points, light settings) and 30 s (32 k-points, spin-polarised) on 4 vCPUs (AMD EPYC).", "r²SCAN single point, 2 runs (16 atoms): 10 s (72 k-points, spin-polarised, light settings) and 13 s (192 k-points) on 16 vCPUs (AMD EPYC).", "r²SCAN relaxation (16 atoms, 96 k-points, 4 steps): 17 s on 16 vCPUs (AMD EPYC).", "r²SCAN single point with band energies (16 atoms, 96 k-points, bands at 98 k-points): 23 s on 16 vCPUs (AMD EPYC).", "r²SCAN single point with density of states (16 atoms, 63 k-points, 504-point k-mesh for the density of states): 19 s on 16 vCPUs (AMD EPYC).", "r²SCAN+SOC single point with density of states (16 atoms, 63 k-points, 504-point k-mesh for the density of states): 70 s on 16 vCPUs (AMD EPYC).", "Together these used 44 vCPU-minutes."]}}